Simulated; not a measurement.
{"formula": "Co3O4", "space_group": "Fd-3m", "property": "vacancy", "of": {"defect": "O vacancy", "charge": 0}, "method": {"name": "r²SCAN+U (U = 2.3 eV on Co) supercell, relaxed in a fixed cell", "program": "dft", "known_error": ""}, "notes": ["It is in an antiferromagnetic supercell of 112 atoms that repeats every 11.4 Å.", "With a U, the energy of elemental O has a shift that is fitted to measured formation enthalpies.", "In the compound the chemical potential of O is at most its element's, and wherever it is lower, the vacancy costs less by as much.", "Only the neutral defect was calculated, though in a crystal with a gap a charged one may cost less.", "The remaining notes are on the crystal's structure and ground state.", "In our tests on oxides, the gap in r²SCAN with a U missed measured ones by 0.5 eV on average, and was about as often too wide as too narrow.", "r²SCAN+U can choose the wrong magnetic order, or give one to a crystal that really has none."], "caution": "Some of these results are doubtful; see the notes after them.", "values": {"formation_energy_with_its_atom_put_in_its_element_eV": 4.58, "element_as": "O₂'s fitted energy", "change_of_net_moment_muB": 0.0}, "structure": {"origin_choice": 2, "cell": {"a": 8.085}, "sites": [["Co", "8a", 0.125, 0.125, 0.125], ["Co", "16d", 0.5, 0.5, 0.5], ["O", "32e", 0.2639, 0.2639, 0.2639]], "relaxed_in": "r²SCAN+U (U = 2.3 eV on Co)", "starting_structure": "a measured one from the Crystallography Open Database"}, "ground_state": {"method": "r²SCAN+U", "program": "dft", "energy_above_hull_meV_per_atom": 0, "magnetic_order": "antiferromagnetic"}, "notes_on_the_results": {"notes": ["Those differ slightly, which adds to the error of any difference between the runs, and can by itself fail a check.", "A magnetic order or a slight distortion makes its O atoms unlike, and this is the cheapest that was calculated.", "Relaxing moves the nearest atoms: 4 Co by 0.04 Å inwards on average.", "The crystal's gap in r²SCAN+U is 2.38 eV, and the vacancy leaves 2.0 electrons in it, about 0.3 eV above the valence band, and 1.0 empty states in it, about 1.9 eV above the valence band. Further empty levels lie down to about 0.3 eV under the conduction band.", "Taken as a simple anion's, the vacancy frees two electrons. A U can hold them on single atoms, so relaxations were started with them on chosen atoms, and with none chosen. In the lowest, they go partly to 1 Co at 1.9 Å from the empty site. The moment within that atom's sphere is 0.6 μB, against 0.0 in the crystal. Of the four starts, three ended in that state. The start on 2 Co at 1.9 Å ended with them on 2 Co at 1.9 Å, 0.20 eV higher, and with a net moment of 2.0 μB in the cell against the lowest's 0.0. Other placements may be lower.", "A learned potential (PET-OMat) gave DFT its first guesses, and found no other low minimum by pushing the atoms around this vacancy. Also relaxed: another O, 0.02 eV higher (its largest move is Co's 0.10 Å and its highest filled level lies about 0.3 eV above the valence band).", "Low-spin Co may turn high-spin when it takes an electron. No run began with that state, which might be lower."]}, "run_times": {"this_property": ["The learned potential PET-OMat, relaxations of a supercell with a vacancy (111 atoms, 2 defect positions): 74 s on 16 vCPUs (AMD EPYC).", "r²SCAN+U relaxation in a fixed cell (111 atoms, 9 k-points, spin-polarised, 6 steps): 43 min on 16 vCPUs (AMD EPYC).", "r²SCAN+U relaxation in a fixed cell, 7 runs (9 k-points, spin-polarised): from 2.5 min (111 atoms, 5 steps) to 15 min (111 atoms, 12 steps) on 16 vCPUs (AMD EPYC), summing to 50 min.", "r²SCAN+U single point, 2 runs (28 atoms, spin-polarised): 16 s (36 k-points) and 18 s (64 k-points) on 4 vCPUs (AMD EPYC).", "r²SCAN+U single point, 2 runs (111 atoms, 16 k-points, spin-polarised): 5.7 to 11 min each on 16 vCPUs (AMD EPYC).", "Together these used 30 vCPU-hours.", "Its runs, timed or not, include those on the perfect crystal, but not any shared ones behind its element's energy."]}}